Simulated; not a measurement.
{"formula": "Ca2Cu2ZrS5", "space_group": "C2/m", "property": "band gap", "method": {"name": "HSE06, without phonons or spin–orbit coupling, but for the values that name the coupling", "program": "dft", "known_error": "In our tests on nine compounds of Cu with an early transition metal, HSE06 was usually too wide, by 0.3 eV on average, and in two such oxides of Ag it was within 0.25."}, "notes": ["Coordinates of k are in the reciprocal axes of the conventional cell."], "values": {"band_gap_eV": 0.85, "gap_type": "indirect", "valence_top_at": "Γ", "conduction_bottom_at": "zone-boundary point k = (1, 0, 0)", "least_direct_gap_eV": 1.05, "least_direct_gap_at": "zone-boundary point k = (1, 0, 0)", "band_gap_with_spin_orbit_eV": 0.85}, "structure": {"cell": {"a": 12.559, "b": 3.772, "c": 9.126, "beta": 116.22}, "sites": [["Ca", "4i", 0.1669, 0, 0.7043], ["Cu", "4i", 0.4376, 0, 0.7042], ["Zr", "2a", 0, 0, 0], ["S", "2d", 0, 0.5, 0.5], ["S", "4i", 0.1658, 0, 0.2961], ["S", "4i", 0.3827, 0, 0.0649]], "relaxed_in": "r²SCAN", "starting_structure": "a guess, made by putting other elements into a structure that a learned potential had relaxed, and scaling its cell"}, "ground_state": {"method": "r²SCAN", "program": "dft", "energy_above_hull_meV_per_atom": 11, "band_gap_eV": 0.24, "magnetic_order": "none"}, "notes_on_the_results": {"notes": ["Spin–orbit coupling doesn't change the gap in r²SCAN on this structure, and so is taken not to change HSE06's."]}, "run_times": {"this_property": ["HSE06 single point with band energies (10 atoms, 108 k-points, bands at 3 k-points): 52 s on 16 vCPUs (AMD EPYC).", "HSE06 single point (10 atoms, 108 k-points): 64 s on 16 vCPUs (AMD EPYC).", "r²SCAN+SOC single point with band energies (10 atoms, 108 k-points, with a search for the band edges over many further k-points): 16 s on 16 vCPUs (AMD EPYC).", "Together these used 35 vCPU-minutes.", "Of these, the runs added for a study of the band edges with spin–orbit coupling (methods run: r²SCAN+SOC) used 4.3 vCPU-minutes.", "A calculation may also rest on runs that weren't added for it."]}}